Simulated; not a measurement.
{"formula": "LiTlHPO3", "space_group": "C2", "property": "doping limits", "method": {"name": "r²SCAN+rVV10 supercells of the charged native defects, at one k-point, corrected for their size, and set against HSE06's band edges", "program": "VASP 6.6.1, with our DFT code for the band edges and the permittivity, and pydefect 0.10.1 for the correction", "known_error": "Where two crystals' limits differed by 0.75 eV or more, the one with the lower value had reached the higher measured carrier density in 26 of 26 p-type pairs, mostly against three oxides, and 36 of 47 n-type ones, and in wide gaps the limits can be too hopeful by 0.7 eV or more."}, "notes": ["A limit is the Fermi level at which the first of these native defects costs nothing, and says nothing of whether a dopant dissolves or is shallow.", "The remaining notes are on the crystal's structure and ground state.", "The gap in r²SCAN+rVV10 is typically 20 to 30% too narrow, by our tests.", "With spin–orbit coupling a gap in r²SCAN+rVV10 is usually too narrow, so it needn't be nearer the real one than the gap without."], "caution": "Some of these results are doubtful; see the notes after them.", "values": {"host_band_gap_eV": 5.14, "p_type_limit_above_valence_band_eV": 1.78, "n_type_limit_below_conduction_band_eV": 1.83, "growth_for_these_limits": "the one that needs the least gas"}, "structure": {"cell": {"a": 14.194, "b": 5.006, "c": 5.317, "beta": 90.73}, "sites": [["Li", "4c", 0.2483, 0, 0.1843], ["Tl", "4c", 0.0891, 0.0319, 0.7497], ["H", "4c", 0.0568, 0.6013, 0.2177], ["P", "4c", 0.1429, 0.4919, 0.3083], ["O", "4c", 0.1362, 0.1904, 0.268], ["O", "4c", 0.1494, 0.5633, 0.5871], ["O", "4c", 0.2202, 0.6218, 0.1512]], "relaxed_in": "r²SCAN+rVV10", "starting_structure": "a measured one from the Crystallography Open Database"}, "ground_state": {"method": "r²SCAN+rVV10", "program": "our DFT code", "energy_above_hull_meV_per_atom": 1, "magnetic_order": "none"}, "notes_on_the_results": {"notes": ["The limits are from vacancies of Li, Tl, H, P and O; the vacancy of a whole PHO₃ group; interstitial Li, Tl, H, P and O; the antisites Li on Tl, Li on H, Li on P, Li on O, Tl on Li, Tl on H, Tl on P, Tl on O, H on Li, H on Tl, H on P, H on O, P on Li, P on Tl, P on H, P on O, O on Li, O on Tl, O on H and O on P. Net charges are in brackets, with any spin. The elements' usual charges are no guide here, so each is taken with its electrons paired at growing charges of both signs, up to one that is too great for it, and beyond 4 only as far as its ions' full charges lead. One that involves only Li keeps its usual charge, though. Unpaired electrons are tried where one of those states has a level for them. A listed state needn't be the defect's stable one anywhere in the gap, and at a high charge may include carriers that the host traps beside it. A defect that rebuilds its bonds in a way that wasn't calculated may cost less, which would make a limit too hopeful. No group was calculated as an interstitial. The supercell has 84 atoms, and its images lie 10.6 Å apart. There, at one mean-value k-point, away from Γ, VASP relaxed 453 defect structures with PBEsol, and then, with r²SCAN+rVV10, each defect's best at each charge that it held. A relaxation stops, often at its first step in the second functional, once it is predicted to gain under 4 meV more in the first or 8 meV in the second, and that gain is counted. One that runs out of steps may have up to 50 meV left. The size correction (after Kumagai and Oba) uses a static permittivity of 9.6 to 13.7 by axis.", "Aligned by the mean electrostatic potential, HSE06's valence-band top lies 0.41 eV below r²SCAN+rVV10's, and its conduction-band bottom 0.25 eV above r²SCAN+rVV10's, whose gap is 4.47 eV with the supercell's settings. These values leave out spin–orbit coupling, which narrows the ground state's gap by 0.39 eV. The chemical potentials are bounded by the crystal's competing phases, calculated in our DFT code with r²SCAN+rVV10 at 0 K, and by H₂ and O₂ at 1000 K and 1 bar, with free energies from CODATA and the NIST-JANAF tables. Any lower form of its own formula is ignored.", "p-type limit: 1.78 eV, counted from the valence-band top into the gap. With the Fermi level there, H on O (+) costs nothing. This is with chemical potentials, counted from the elements at 0 K, of −2.50 eV for Li, −0.04 eV for Tl, −0.02 eV for H, −0.06 eV for P and −3.35 eV for O, in equilibrium with solid PH₃ from our own calculations, solid Li₃PO₄ from the Materials Project, solid Tl₃PO₄ from the Materials Project, solid TlH₂PO₄ from the Materials Project and solid TlP₂ (structure by analogy). By these energies the crystal can't form from H₂ and O₂ at 1000 K and 1 bar (−0.71 eV for H and −1.10 eV for O), so the growth that needs the least of those gases is taken, whether or not it is the best. For p-type doping it is usually the worst. The limit depends on how stable solid PH₃ and solid TlP₂ really are, for which only a predicted structure was used.", "In that growth, with the Fermi level at the valence-band top, the formation energies, in the order in which the donors would pin it, are −1.78 eV for H on O (+), −1.73 eV for interstitial H (+), −3.41 eV for Tl on H (2+), −1.47 eV for the H vacancy (+), −2.94 eV for the O vacancy (2+), −2.62 eV for Li on H (2+), −2.61 eV for the PHO₃ vacancy (2+), −5.00 eV for P on Li (4+), −2.42 eV for P on Li (2+), −1.16 eV for interstitial Li (+), −3.36 eV for Li on O (3+), −3.02 eV for P on Li (3+, spin 1/2), −2.01 eV for P on Tl (2+), −2.79 eV for interstitial P (3+), −2.74 eV for Tl on O (3+), −3.24 eV for interstitial P (4+, spin 1/2), −3.86 eV for interstitial P (5+), −2.17 eV for interstitial Tl (3+), −2.76 eV for P on O (4+, spin 1/2), −3.38 eV for P on O (5+), −1.97 eV for P on O (3+), −1.29 eV for Tl on Li (2+), −1.23 eV for interstitial Tl (2+, spin 1/2), −1.18 eV for Tl on O (2+, spin 1/2), −1.07 eV for interstitial P (2+, spin 1/2), −1.06 eV for Li on O (2+, spin 1/2), −0.48 eV for interstitial Tl (+), −0.39 eV for interstitial P (+), −0.67 eV for H on Li (2+), −0.36 eV for P on O (2+, spin 1/2), −0.54 eV for P on H (3+, spin 1/2), −0.04 eV for Tl on Li (+, spin 1/2), −0.03 eV for H on Li (+, spin 1/2), 0.16 eV for P on H (2+), 0.24 eV for Tl on H (+, spin 1/2), 0.45 eV for P on O (+), 0.46 eV for Tl on O (+), 0.48 eV for Li on O (+), 0.48 eV for P on Tl (+, spin 1/2), 1.27 eV for O on H (2+, spin 1/2), 0.64 eV for the O vacancy (+, spin 1/2), 0.76 eV for the PHO₃ vacancy (+, spin 1/2), 3.09 eV for interstitial O (4+), 3.94 eV for Tl on P (5+, spin 1/2), 0.89 eV for P on Li (+, spin 1/2), 3.74 eV for Tl on P (4+), 3.17 eV for interstitial O (3+, spin 1/2), 4.00 eV for H on P (3+, spin 1/2), 2.67 eV for interstitial O (2+), 5.37 eV for the P vacancy (4+, spin 1/2), 1.52 eV for P on H (+, spin 1/2), 4.59 eV for Tl on P (3+, spin 1/2), 1.58 eV for O on H (+), 5.17 eV for Li on P (3+, spin 1/2), 5.26 eV for the P vacancy (3+, spin 1), 6.40 eV for O on Li (3+), 4.78 eV for H on P (2+), 5.45 eV for Tl on P (2+), 8.78 eV for O on P (3+, spin 1), 6.20 eV for the P vacancy (2+, spin 3/2), 6.25 eV for Li on P (2+), 6.92 eV for O on Li (2+, spin 1/2), 3.58 eV for interstitial O (+, spin 1/2), 9.27 eV for O on P (2+, spin 1/2), 5.73 eV for H on P (+, spin 1/2), 6.21 eV for O on Tl (+), 6.55 eV for Tl on P (+, spin 1/2), 6.94 eV for Li on P (+, spin 1/2), 7.27 eV for O on Li (+) and 10.48 eV for O on P (+, spin 1). Where a defect costs more at a greater charge, by these energies it never takes that charge with the Fermi level in the gap. For the P vacancy (+), interstitial H (3+), a lower form of interstitial P (5+), Li on P (4+), a lower form of Li on O (3+), Tl on O (5+), a lower form of H on P (2+), H on P (4+), P on Tl (4+), P on H (4+), a lower form of P on O (5+), O on Tl (3+) and O on H (3+) there is only a rough estimate from PBEsol, by which each would pin the Fermi level later. H on O (+) has 1 P at 1.43 Å, where O had 1 P at 1.53 Å.", "n-type limit: 1.83 eV, counted from the conduction-band bottom into the gap. With the Fermi level there, O on H (−) costs nothing. This is in the same growth. The limit depends on how stable solid PH₃ and solid TlP₂ really are, for which only a predicted structure was used.", "In that growth, with the Fermi level at the conduction-band bottom, the formation energies, in the order in which the acceptors would pin it, are −1.83 eV for O on H (−), −1.73 eV for O on Tl (−), −1.62 eV for the Tl vacancy (−), −1.61 eV for the Li vacancy (−), −2.14 eV for H on Tl (2−), −2.08 eV for P on H (2−), −1.79 eV for the Tl vacancy (2−, spin 1/2), −0.75 eV for interstitial P (−), −2.24 eV for O on Tl (3−), −2.09 eV for P on H (3−, spin 1/2), −1.99 eV for O on Li (3−), −0.59 eV for the H vacancy (−), −1.75 eV for the Tl vacancy (3−), −1.10 eV for interstitial P (2−, spin 1/2), −2.00 eV for P on H (4−), −0.92 eV for the H vacancy (2−, spin 1/2), −0.44 eV for interstitial H (−), −1.18 eV for P on Tl (3−, spin 1/2), −0.39 eV for P on O (−), −1.15 eV for Tl on Li (3−, spin 1/2), −1.13 eV for the H vacancy (3−), −0.72 eV for Tl on Li (2−, spin 1), −0.57 eV for P on Li (2−), −0.84 eV for P on O (3−), −0.36 eV for Li on Tl (2−), −0.27 eV for P on Tl (2−), −0.16 eV for the O vacancy (3−, spin 1/2), 0.00 eV for Tl on Li (−, spin 1/2), 0.05 eV for H on O (3−), 0.10 eV for the O vacancy (2−), 0.13 eV for H on O (2−, spin 1/2), 0.15 eV for H on P (2−), 0.32 eV for the PHO₃ vacancy (3−, spin 1/2), 0.33 eV for Tl on H (3−, spin 1/2), 0.47 eV for H on P (4−), 0.26 eV for H on Li (2−), 0.41 eV for the P vacancy (3−), 0.15 eV for P on H (−, spin 1/2), 0.17 eV for Li on Tl (−, spin 1/2), 1.04 eV for Li on P (4−), 1.24 eV for Tl on O (4−, spin 1/2), 1.67 eV for Li on P (5−, spin 1/2), 0.73 eV for O on Li (2−, spin 1/2), 0.75 eV for Tl on H (2−), 1.23 eV for Tl on O (3−), 0.47 eV for H on Tl (−, spin 1/2), 0.54 eV for H on O (−), 1.72 eV for H on P (3−, spin 1/2), 1.28 eV for the PHO₃ vacancy (2−, spin 1), 2.25 eV for Tl on P (3−, spin 1/2), 1.53 eV for interstitial Tl (2−, spin 1/2), 1.63 eV for Tl on O (2−, spin 1/2), 0.83 eV for the O vacancy (−, spin 1/2), 1.67 eV for Li on P (2−), 3.11 eV for Li on P (3−, spin 1/2), 2.49 eV for the P vacancy (2−, spin 1/2), 1.27 eV for P on Tl (−, spin 1/2), 2.61 eV for Tl on P (2−), 1.36 eV for P on Li (−, spin 1/2), 1.46 eV for Tl on H (−, spin 1/2), 3.59 eV for Li on O (2−, spin 1/2), 7.91 eV for O on P (4−, spin 1/2), 2.14 eV for Li on H (−, spin 1/2), 2.17 eV for interstitial Tl (−, spin 1), 2.19 eV for Tl on O (−), 2.47 eV for the PHO₃ vacancy (−, spin 3/2), 7.78 eV for O on P (3−), 6.16 eV for O on P (2−, spin 1/2), 3.29 eV for H on P (−, spin 1/2), 3.43 eV for O on Li (−), 3.65 eV for Li on O (−), 4.56 eV for Li on P (−, spin 1/2), 4.67 eV for the P vacancy (−), 5.69 eV for Tl on P (−, spin 1/2) and 8.26 eV for O on P (−). Where a defect costs more at a greater charge, by these energies it never takes that charge with the Fermi level in the gap. For the P vacancy (5−), the O vacancy (4−), the PHO₃ vacancy (4−), interstitial Tl (3−), interstitial H (3−), interstitial P (3−), interstitial O (2−), interstitial O (4−), Li on H (2−), Li on H (4−), Li on O (3−), a lower form of Li on O (2−, spin 1/2), Tl on Li (4−), Tl on H (4−), Tl on P (4−), a lower form of H on Li (2−), a lower form of H on P (4−), H on P (5−), P on Li (4−), P on Tl (4−), a lower form of P on H (3−, spin 1/2), O on H (3−) and O on P (5−) there is only a rough estimate from PBEsol, by which each would pin the Fermi level later. O on H (−) has 1 P at 1.52 Å, where H had 1 P at 1.42 Å.", "HSE06 often falls short in a gap this wide. DD-RSH-CAM, a hybrid whose exact exchange follows the crystal's screening in r²SCAN, puts the band edges 6.3 eV apart, by our DFT code and without spin–orbit coupling. In oxides that is often 0.5 eV or more too wide. With its edges in place of HSE06's, the same defects would give a p-type limit of 2.53 eV and an n-type limit of 2.28 eV. In our tests on four oxides and nitrides, published n-type limits lay within about 0.2 eV of DD-RSH-CAM's, and three p-type ones between the two hybrids'.", "The Tl vacancy (+), the H vacancy (3+), the O vacancy (4+), the PHO₃ vacancy (4+), Li on Tl (2+), Li on Tl (+), Li on H (4+), Tl on Li (4+), Tl on Li (3+), Tl on H (4+), H on Li (4+), H on Tl (2+), H on Tl (+), H on O (3+), H on O (2+), P on H (6+) and P on O (7+) are left out, since each doesn't hold that charge here, and takes electrons from the valence band or from distant atoms. Li on Tl (4−), H on Li (4−), H on Li (−), H on Li (3−), H on Tl (4−), H on P (6−), P on O (2−), O on Tl (5−), O on Tl (2−) and O on P (7−) are left out, since each doesn't hold that charge here, and gives electrons to the conduction band or to distant atoms. Whether a defect holds a charge was tested only in PBEsol or r²SCAN, so a state that is left out might be held with the Fermi level between r²SCAN's band edge and HSE06's. A hole or an electron in a wide orbital that is made of a band's own states is taken to move with that band's edge from r²SCAN to HSE06. The formation energies above include that change, which is 0.50 eV for H on Li (2−)."]}, "run_times": {"this_property": ["Our DFT code, r²SCAN single point, 2 runs (14 atoms): 11 s (60 k-points) and 19 s (192 k-points) on 4 vCPUs (AMD EPYC).", "Our DFT code, r²SCAN single point with band energies, 2 runs (14 atoms, 60 k-points): 8 s (bands at 68 k-points) and 11 s (bands at 110 k-points) on 16 vCPUs (AMD EPYC).", "Our DFT code, HSE06 single point with band energies (14 atoms, 36 k-points, bands at 7 k-points): 58 s on 16 vCPUs (Intel Xeon).", "Our DFT code, r²SCAN single point with band energies (14 atoms, 100 k-points, bands at 4 k-points): 15 s on 4 vCPUs (Intel Xeon).", "Our DFT code, r²SCAN DFPT Γ-point phonons, permittivity and Born charges with their ground state (14 atoms, 60 k-points, further k-points of its own for the field's response): 39 s on 16 vCPUs (Intel Xeon).", "pydefect, finite-size charge corrections, 608 runs: 1 to 4 s each on 4 vCPUs, summing to 23 min.", "Our DFT code, r²SCAN DFPT permittivity and Born charges with their ground state (14 atoms, 60 k-points, further k-points of its own for the field's response): 12 s on 16 vCPUs (AMD EPYC).", "Our DFT code, RPA@r²SCAN dielectric matrix at one q-point with its ground state (14 atoms, 6 k-points, 788 empty bands, 150 eV screening cutoff): 33 s on 16 vCPUs (Intel Xeon).", "Our DFT code, DD-RSH-CAM single point (14 atoms, 36 k-points): 37 s on 16 vCPUs (Intel Xeon).", "Our DFT code, DD-RSH-CAM's screened stand-in single point with band energies (14 atoms, 36 k-points, bands at 7 k-points): 75 s on 16 vCPUs (Intel Xeon).", "Its runs, timed or not, include those on the perfect crystal, and any on an element, but not those behind its hull of competing phases."]}}